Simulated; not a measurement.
{"formula": "Ti5CrFe4", "space_group": "P4/mmm", "property": "optical response and colour of a metal", "method": {"name": "r²SCAN", "program": "dft", "known_error": "In our tests on 21 metals, its reflectance near 633 nm missed the measured one by 4 percentage points in the median, but by 19 to 28 in copper, TiN and AuAl₂, and in an earlier test by 38 in VN."}, "notes": ["The spectrum is that of independent particles, without local fields or spin–orbit coupling. The free electrons' damping isn't calculated, but taken as 0.1 eV. The transitions between bands are smeared by 0.1 eV, and their lifetimes, which would smooth peaks and dips, are left out.", "A reflectance is a flat surface's at normal incidence, and the colour is that of its mirror reflection in daylight. They and ε are means over polarisations. The film is free-standing and has that mean ε, and the sunlight is AM1.5G. The sphere is far smaller than the wavelength, and a value for a range is a mean over photon energy.", "These are the figures of the magnetic order that is given, and can change much with that order. The plasma energy and colour can be far off if the moments are false.", "The lowest plasmon is taken as the first energy at which ε₁ rises through zero with an ε₂ under 2, or under 5 if that zero is sharp. The strongest peak of energy loss can lie far higher. Over 8 eV ε₁ often grazes zero, so the plasmon can be many eV wide, and another zero could have counted. Its energy hasn't been tested against measurement.", "The remaining notes are on the crystal's structure and ground state.", "r²SCAN puts the magnetic metals Cr, Fe and Co too low in energy beside many of their compounds, so one that has been made can seem unstable, most of all where that element is among its competing phases.", "r²SCAN can give a metal moments that are too large, or that the real one lacks, and can choose the wrong order."], "caution": "The crystal's structure or ground state is in some doubt; see the notes after the results.", "values": {"unscreened_plasma_energy_of_free_electrons_eV": 3.57, "least_unscreened_plasma_energy_over_polarisations_eV": 2.86, "polarisation_of_plasmon_and_onset": "across c", "lowest_plasmon_eV": 10.22, "interband_onset_eV": null, "reflectance_percent": {"450 nm": 59, "550 nm": 58, "633 nm": 58, "650 nm": 57}, "permittivity_at_633_nm": {"ε1": 18, "ε2": 34}, "interband_ε2": {"0.5 eV": 33, "0.75 eV": 21, "1 eV": 20, "1.25 eV": 23, "1.5 eV": 24, "2 eV": 34, "3 eV": 31, "5 eV": 10}, "colour_CIELAB": {"L*": 80, "a*": 1, "b*": -1, "C*": 1}, "sunlight_absorbed_by_an_opaque_piece_percent": 44, "daylight_through_a_10_nm_film_percent": 12, "width_of_hyperbolic_range_eV": 0.0, "absorption_of_a_small_sphere_in_water_um2_per_um3": {"400 to 700 nm": 7.1, "700 to 1350 nm": 3.0}, "mean_interband_ε2_from_800_to_2500_nm": 23}, "structure": {"cell": {"a": 2.951, "c": 14.959}, "sites": [["Ti", "1a", 0, 0, 0], ["Ti", "2g", 0, 0, 0.1966], ["Ti", "2g", 0, 0, 0.3927], ["Cr", "1d", 0.5, 0.5, 0.5], ["Fe", "2h", 0.5, 0.5, 0.0977], ["Fe", "2h", 0.5, 0.5, 0.2933]], "relaxed_in": "r²SCAN", "starting_structure": "a calculated one from the Alexandria database"}, "ground_state": {"method": "r²SCAN", "program": "dft", "energy_above_hull_meV_per_atom": 27, "magnetic_order": "ferromagnetic", "kind_of_order_is_decided_in_this_method": false}, "notes_on_the_results": {"notes": ["The free electrons' plasma energy is 3.57 eV (3.9 across c and 2.9 along c). The plasmon is given for light polarised across c, where the crystal conducts best. That polarisation's ε₁ first rises through zero at 0.68 eV, but with an ε₂ of 24 that is too damped to count as a plasmon. The lowest zero that is sharp, or has little loss, is the plasmon at 10.22 eV.", "Up to 8 eV, the mean ε₂ of the transitions between bands has local peaks of 34 at 2.0 eV, 26 at 4.2 eV and 3.7 at 7.2 eV. For light polarised across c, the ε₂ of the transitions between bands is already over 1 at 0.3 eV, the lowest energy that is looked at, so no onset is given. A clear window, in which it stays under 1 just above the plasmon, is looked for only where the plasmon lies under 5 eV.", "Between 0.5 and 5 eV, a small sphere of it in water absorbs with its most prominent peak at 3.84 eV, where its cross-section for each volume is 22 μm² per μm³ and ε is −2.3 + 19i for the polarisation that absorbs most. By 5 eV that cross-section has risen further, to 30. The sphere's plasmon needs ε₁ near −3.5 and a small ε₂.", "From 2.98 eV to 3.10 eV, ε₁ is negative for one polarisation and positive for another. But to count as hyperbolic it has to be larger in size than ε₂ in both, and no such range is 0.05 eV wide. Within that stretch it comes nearest at 3.03 eV, where ε is −1.2 + 31i across c and 1.1 + 31i along c.", "The remaining notes are on the crystal's structure and ground state.", "The magnetic order is undecided, since the lowest states are too close to rank with confidence."]}, "run_times": {"this_property": ["r²SCAN single point with independent-particle optics (10 atoms, 676 k-points, 92 empty bands, k·p interpolation between the k-points, spin-polarised): 66 min on 4 vCPUs (AMD EPYC)."]}}